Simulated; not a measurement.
{"formula": "Ba2CaAg2CuF14", "space_group": "C2/c", "property": "band gap", "method": {"name": "HSE06, without phonons or spin–orbit coupling", "program": "dft", "known_error": "In our tests on 44 magnetic insulators of 3d metals, HSE06 missed the measured gap, mostly an edge of absorption, by 0.7 eV on average, and was usually too wide."}, "notes": ["Whether the gap is direct is judged in the zone of the magnetic cell, which is twice as large as the crystal's primitive cell and folds its bands.", "HSE06 can hold up moments and open a false gap in a compound of more than divalent copper that is really a metal.", "The remaining notes are on the crystal's structure and ground state.", "r²SCAN can choose the wrong magnetic order, or give one to a crystal that really has none."], "structure": {"cell": {"a": 13.713, "b": 5.441, "c": 15.078, "beta": 90.8}, "sites": [["Ag", "8f", 0.1154, 0.4772, 0.3766], ["Ba", "8f", 0.1956, 0.4395, 0.1224], ["Ca", "4e", 0, 0.9274, 0.25], ["Cu", "4a", 0, 0, 0], ["F", "8f", 0.0223, 0.4201, 0.6635], ["F", "8f", 0.0441, 0.0782, 0.1151], ["F", "8f", 0.0786, 0.2894, 0.4949], ["F", "8f", 0.1166, 0.1977, 0.958], ["F", "8f", 0.1314, 0.1858, 0.2835], ["F", "8f", 0.1641, 0.2907, 0.7746], ["F", "8f", 0.2433, 0.0689, 0.5811]], "relaxed_in": "r²SCAN", "starting_structure": "a calculated one from the Materials Project"}, "values": {"band_gap_eV": 0.9, "gap_type": "direct", "least_direct_gap_eV": 0.9}, "ground_state": {"method": "r²SCAN", "program": "dft", "energy_above_hull_meV_per_atom": 42, "band_gap_eV": 0.26, "magnetic_order": "antiferromagnetic"}, "notes_on_the_results": {"notes": ["The remaining notes are on the crystal's structure and ground state.", "The crystal's relaxation began in space group Cc with 40 atoms in the primitive cell, and ended within 0.03 Å of the higher symmetry of space group C2/c."]}, "run_times": {"this_property": ["HSE06 single point with band energies, 3 runs (80 atoms, 6 k-points, spin-polarised): from 4.0 min (bands at 3 k-points) to 7.7 min (bands at 7 k-points) on 32 vCPUs, summing to 16 min.", "PBEsol+U single point, 2 runs (80 atoms, 4 k-points, spin-polarised): 13 to 22 s each on 16 vCPUs (AMD EPYC).", "PBEsol+U search for the lowest filling of the orbitals (80 atoms, 4 k-points, spin-polarised, light settings): 74 s on 16 vCPUs (AMD EPYC).", "Together these used 9.0 vCPU-hours."]}}